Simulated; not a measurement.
{"formula": "RbBaVF6", "space_group": "P3m1", "property": "effective masses", "method": {"name": "r²SCAN+U without spin–orbit coupling or phonons, as the bare bands' conductivity masses, averaged over each edge's carriers at 300 K", "program": "The DFT code and BoltzTraP2 26.3.1"}, "notes": ["A carrier's mass is the harmonic mean over directions.", "The distance to the next band is the least at one k-point, among the states within 0.1 eV of the edge.", "A density-of-states mass is that of one band with both spins which would hold as many carriers.", "The moments are held in their order, which a real crystal may have lost at 300 K. Another order, even of nearly the same energy, can halve or double a heavy mass.", "Values are capped at 50 mₑ. A heavier mass is only rough, and the interpolation's noise can make it far too light.", "These masses can depend strongly on the U, and with the same U two codes differed by a quarter in one of our tests. Real carriers in such a crystal may hop as small polarons, which are left out.", "The remaining notes are on the crystal's structure and ground state.", "In our tests on five chlorides and bromides, the gap in r²SCAN with a U was up to 1.5 eV too narrow. We have tested no fluoride, whose gap may be several eV too narrow.", "r²SCAN+U can choose the wrong magnetic order, or give one to a crystal that really has none."], "caution": "Some of these results are doubtful; see the notes after them.", "values": {"electron_mass_mₑ": "over 50", "electron_masses_by_direction_mₑ": {"in the ab plane": "over 50", "along c": 25}, "electron_density_of_states_mass_mₑ": 18, "effective_density_of_conduction_states_at_300_K_per_cm3": 1.9e+21, "conduction_bottom_at": "Γ", "distance_to_the_next_conduction_band_of_its_spin_eV": 2.16, "distance_to_the_conduction_bottom_of_the_other_spin_eV": 1.18, "hole_mass_mₑ": 21, "hole_masses_by_direction_mₑ": {"in the ab plane": 15, "along c": "over 50"}, "hole_density_of_states_mass_mₑ": 16, "effective_density_of_valence_states_at_300_K_per_cm3": 1.6e+21, "valence_top_at": "M", "distance_to_the_next_valence_band_of_its_spin_eV": 0.02, "distance_to_the_valence_top_of_the_other_spin_eV": "over 3"}, "structure": {"cell": {"a": 5.797, "c": 4.589}, "sites": [["Rb", "1a", 0, 0, 0], ["Ba", "1b", "1/3", "2/3", 0.4377], ["V", "1c", "2/3", "1/3", 0.7346], ["F", "3d", 0.4987, 0.5013, 0.9496], ["F", "3d", 0.8258, 0.1742, 0.4943]], "relaxed_in": "r²SCAN+U (U = 1 eV on V)", "starting_structure": "a calculated one from the Alexandria database"}, "ground_state": {"method": "r²SCAN+U", "program": "dft", "energy_above_hull_meV_per_atom": 0, "magnetic_order": "ferromagnetic", "kind_of_order_is_decided_in_this_method": false}, "notes_on_the_results": {"notes": ["Electrons, whose edge lies at Γ: 100 mₑ in the ab plane and 24.9 along c, with a harmonic mean of 51. Their density-of-states mass, that of one band with both spins which would hold as many carriers as all their valleys do, is 17.7 mₑ. At the edge's own wavevector, the next band of its spin lies 2.48 eV higher. Among the states within 0.1 eV of the edge, that vertical distance falls to about 2.16 eV. The other spin's edge lies about 1.18 eV higher.", "Holes, whose edge lies at M: 15.4 mₑ in the ab plane and 74 along c, with a harmonic mean of 21.0. Their density-of-states mass, that of one band with both spins which would hold as many carriers as all their valleys do, is 15.9 mₑ. At the edge's own wavevector, the next band of its spin lies 0.12 eV lower. Among the states within 0.1 eV of the edge, that vertical distance falls to about 0.02 eV. The other spin's edge lies about 3.39 eV lower.", "The gap of these bands, 1.88 eV, is well under HSE06's, 3.67, but HSE06 can overstate the gaps of such compounds, so either may be the nearer.", "The remaining notes are on the crystal's structure and ground state.", "The magnetic order is undecided, since the lowest states are too close to rank with confidence."], "on_the_method": {"known_error": "We have no test on magnets or on bands as narrow as its electrons' and holes', whose masses depend strongly on the functional and the U, and whose real carriers often hop as small polarons."}}, "run_times": {"this_property": ["r²SCAN+U single point with band energies, 4 runs (9 atoms, 384 k-points, spin-polarised): from 14 s (bands at 53 k-points) to 27 s (bands at 320 k-points) on 16 vCPUs (AMD EPYC), summing to 84 s.", "BoltzTraP2, band interpolation and Boltzmann transport (9 atoms, 3 bands, 63 irreducible k-points): 4 s on 4 vCPUs (AMD EPYC).", "Together these used 23 vCPU-minutes."]}}